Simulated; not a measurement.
{"formula": "BaCa4Se5", "space_group": "C2/m", "property": "lattice thermal conductivity", "of": {"temperature_K": 600}, "method": {"name": "the phonons' Boltzmann equation with three-phonon, four-phonon and isotope scattering, and wave-like tunnelling between branches, on forces from r²SCAN+rVV10", "program": "The DFT code, phono3py 4.13 and FourPhonon 1.3, with our own scripts for the force constants", "known_error": "In our test of r²SCAN near 300 K on 44 crystals that are bonded in three dimensions, it lay typically 13% above single crystals' measured values and 50% above polycrystals', and one in ten was off by a factor of 2."}, "notes": ["Ba and Ca are ordered here on sites with like surroundings, over which a real sample may mix them at random. The conductivity is the ordered model's. Scattering by disorder is left out, so the disordered alloy's may be several times lower, above all where it mixes unlike masses.", "The conductivity is a mean over directions, for the perfect lattice as it is at 0 K, whether or not that survives to this temperature.", "The force constants were fitted to the forces in 142 randomly displaced supercells, with Born charges found by perturbation theory with r²SCAN.", "The strongest bonds set the cubic forces' share, which says little of a loosely held atom.", "The carriers' medians are weighted by the heat that each mode carries, and that of the free path needn't be the product of the other two. These medians follow whichever modes still carry the heat, so more scattering can raise them.", "Branches are counted from the lowest at each wavevector.", "The phonons' mesh has 1,050 wavevectors, and a listed mode's share of the heat is that of all its equivalent wavevectors together. The modes nearest Γ also stand for the longer waves that the mesh misses, so their shares, and those of the lowest frequencies, depend on the mesh.", "Tunnelling between branches is in the conductivity, and is left out of the shares of the heat and of the medians.", "An element's sites are numbered in the order in which the structure lists them.", "Wavevectors q are in the reciprocal axes of the conventional cell.", "The remaining notes are on the crystal's structure and ground state.", "The gap in r²SCAN+rVV10 is typically 20 to 30% too narrow, by our tests."], "structure": {"cell": {"a": 14.204, "b": 4.271, "c": 10.528, "beta": 119.5}, "sites": [["Ba", "2a", 0, 0, 0], ["Ca", "4i", 0.2003, 0, 0.7922], ["Ca", "4i", 0.4026, 0, 0.5984], ["Se", "2c", 0, 0, 0.5], ["Se", "4i", 0.2058, 0, 0.3143], ["Se", "4i", 0.3904, 0, 0.1106]], "relaxed_in": "r²SCAN+rVV10", "starting_structure": "a calculated one from the Alexandria database"}, "values": {"conductivity_W_per_m_K": 2.1, "conductivity_by_axis_W_per_m_K": {"a": 2.0, "b": 2.6, "c": 2.0}, "principal_conductivities_W_per_m_K": [1.6, 2.1, 2.6], "isotopically_pure_conductivity_W_per_m_K": 2.2, "conductivity_in_100_nm_grains_W_per_m_K": 1.6, "conductivity_by_axis_within_one_100_nm_grain_W_per_m_K": {"a": 1.6, "b": 2.0, "c": 1.5}, "frequency_below_which_heat_is_carried_in_100_nm_grains_cm-1": {"50%": 63, "90%": 127}, "percent_of_heat_by_the_lowest_three_branches_in_100_nm_grains": 59, "lattice_thermal_diffusivity_mm2_per_s": 1.4, "isochoric_heat_capacity_MJ_per_m3_K": 1.47, "heat_carriers": {"median_free_path_nm": 14, "median_speed_km_per_s": 2.3, "median_lifetime_ps": 5.7, "percent_of_heat_capacity_that_carries_half_the_heat": 1.6}, "frequency_below_which_heat_is_carried_cm-1": {"50%": 51, "90%": 117}, "percent_of_heat_by_frequency_cm-1": {"0 to 20": 16, "20 to 40": 22, "40 to 60": 20, "60 to 80": 15, "80 to 100": 10, "100 to 120": 7, "120 to 140": 4, "140 to 160": 2, "over 160": 4}, "percent_of_heat_by_branch": {"1": 34, "2": 19, "3": 15, "4": 5, "5": 5, "6": 3, "7 to 30": 19}, "modes_that_carry_the_most_heat": [{"branch": 1, "at": "q = (0, 1/15, 0)", "equivalent_wavevectors": 2, "frequency_cm-1": 13, "speed_km_per_s": 2.4, "lifetime_ps": 230, "percent_of_heat": 3.9}, {"branch": 2, "at": "q = (1/5, 1/15, −1/7)", "equivalent_wavevectors": 4, "frequency_cm-1": 18, "speed_km_per_s": 2.4, "lifetime_ps": 140, "percent_of_heat": 3.6}, {"branch": 1, "at": "q = (1/5, 1/15, −1/7)", "equivalent_wavevectors": 4, "frequency_cm-1": 18, "speed_km_per_s": 2.3, "lifetime_ps": 110, "percent_of_heat": 2.7}, {"branch": 1, "at": "q = (1/5, 0, −1/7)", "equivalent_wavevectors": 2, "frequency_cm-1": 13, "speed_km_per_s": 2.4, "lifetime_ps": 150, "percent_of_heat": 2.4}, {"branch": 3, "at": "q = (0, 1/15, 0)", "equivalent_wavevectors": 2, "frequency_cm-1": 24, "speed_km_per_s": 4.6, "lifetime_ps": 17, "percent_of_heat": 1.0}, {"branch": 3, "at": "q = (0, 1/15, 1/7)", "equivalent_wavevectors": 4, "frequency_cm-1": 33, "speed_km_per_s": 4.5, "lifetime_ps": 10, "percent_of_heat": 1.0}, {"branch": 1, "at": "q = (1/5, 2/15, −1/7)", "equivalent_wavevectors": 4, "frequency_cm-1": 27, "speed_km_per_s": 2.2, "lifetime_ps": 53, "percent_of_heat": 1.0}, {"branch": 3, "at": "q = (1/5, 0, −1/7)", "equivalent_wavevectors": 2, "frequency_cm-1": 25, "speed_km_per_s": 4.6, "lifetime_ps": 16, "percent_of_heat": 0.9}], "heat_capacity_weighted_anharmonic_linewidth_percent_of_frequency": 3.1, "that_linewidth_without_four_phonon_scattering_percent": 1.8, "cubic_forces_at_classical_thermal_displacements_percent_of_harmonic": 25, "four_phonon_percent_of_heat_carrying_phonons_scattering": 13, "tunnelling_percent_of_conductivity": 11}, "ground_state": {"method": "r²SCAN+rVV10", "program": "dft", "energy_above_hull_meV_per_atom": 38, "magnetic_order": "none"}, "notes_on_the_results": {"notes": ["The direction of the lowest principal value lies 27° from the normal to a and b.", "The conductivity would be 18% higher without four-phonon scattering, and unchanged in the relaxation-time approximation.", "Our own correction for the longest sound waves, which phono3py's mesh samples poorly, gives 9% of the conductivity.", "The grains' walls are taken to scatter every phonon. The conductivity in grains includes 0.23 W/(m K) of tunnelling, which was calculated again with the walls' scattering added to the modes' widths. The values by axis within one grain include tunnelling.", "Tunnelling isn't calculated again for the mean values without four-phonon scattering and with one isotope of each element, but is held at 0.23 W/(m K).", "By the fitted force constants, the lowest optical mode at Γ is 70 cm⁻¹, moving the atoms mostly along b, with 46% of its kinetic energy on Se (19% on Se2 and 16% on Se1), 42% on Ba and 12% on Ca (12% on Ca2); and the lowest mode of the waves that double the cell, at q = (0, 0, 1/2), is 42 cm⁻¹, moving the atoms mostly along b, with 45% of its kinetic energy on Ba, 42% on Se (35% on Se3) and 13% on Ca (11% on Ca1). A mode can be low because its atoms are heavy, so these shares needn't show which atom is held most loosely.", "A separate calculation of its harmonic spectrum, by frozen waves, found no imaginary mode at its own wavevectors."]}, "run_times": {"this_property": ["Drawing of randomly displaced supercells: 1 s on 4 vCPUs (AMD EPYC).", "r²SCAN+rVV10 single point, 146 runs: from 7 s (30 atoms, 2×2×2 k-mesh) to 31 s (50 atoms, 18 k-points) on 16 vCPUs (AMD EPYC), summing to 32 min.", "r²SCAN DFPT permittivity and Born charges with their ground state (10 atoms, 81 k-points, further k-points of its own for the field's response): 25 s on 16 vCPUs (AMD EPYC).", "phono3py and FourPhonon, phonon Boltzmann transport with three-phonon scattering and randomly sampled four-phonon processes, after a fit of force constants to given forces (10 atoms, 1,050 three-phonon q-points): 6.7 min on 16 vCPUs (AMD EPYC).", "Together these used 11 vCPU-hours."]}}